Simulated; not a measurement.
{"material": "amorphous B₀.₆Sc₀.₄O₁.₅ on GaN", "family": "amorphous insulators on GaN and silicon carbide", "design": {"channel": "GaN", "host": "B", "guest": "Sc", "share": 0.4, "nitrogen": 0}, "what": "one periodic stack of amorphous B₀.₆Sc₀.₄O₁.₅ and GaN(0001), with two interfaces", "formula": "Ga120Sc20B30H18N120O84", "method": "Quenched from the melt with the learned potential PET-MAD, and partly relaxed in r²SCAN with the channel's inner planes held. The barriers use this stack's line-up, HSE06 edges for the channel, and dielectric-dependent PBE0 edges for the vibrating glass. The channel is two mirrored halves, whose backs are capped with hydrogen and face each other across a gap.", "check_against_measurements": {"summary": "Barriers for holes were compared with 18 photoemission values from three groups, mostly of simple oxides on GaN. A change of insulator within one group's values was 0.63 eV off, against 1.03 eV for predicting no change, but among the metal oxides alone it was hardly better than predicting no change. Barriers for electrons failed the same check (1.6 eV off, no better than no change), and oxynitrides, the interface's own dipole and the other properties are unchecked.", "properties": {"barrier for holes": {"bar": "missed, with an error in a change of 0.63 eV, where 0.5 was allowed and predicting no change gives 1.03", "least_change_taken_as_resolved": "0.65 eV"}}, "failed": {"barrier for electrons": "an error in a change of 1.63 eV, against a bar of 0.50 and 1.60 for predicting no change"}}, "known_limit": "Against 12 measured cases on GaN and SiC, ten of this method's conduction edges were within about 0.8 eV, as often high as low. MgO's was about 3 eV too low, and that of an oxide of Al and Ti 1.5 eV too high. So a change in the barrier for electrons between insulators was no better than predicting none.", "caveats": ["By our own rule, a cell is partly crystallised if its cations' strongest Bragg peak is over half a perfect crystal's. Glassy ones have 0.15 to 0.4 of it, and some lie between.", "The hybrid's gaps of these glasses can miss those of real films by about 2 eV either way. Silica's is 9.9 eV against a measured 8.9 (Afanas'ev and Stesmans, 2000), and MgO's barriers on GaN are 2.3 eV for holes and 0.1 for electrons, against a measured 1.2 and 2.8 (Supardan and colleagues, 2019)."], "quench_ps": 13.8, "partly_crystallised": false, "strongest_bragg_peak_of_the_cations": 0.219, "barriers_ev": {"electrons": 3.601, "holes": 1.003}, "r2scan_gap_at_one_k_point_ev": 1.962, "largest_force_left_ev_angstrom": 0.258, "structure_from_learned_potential": {"lattice_angstrom": [[9.567, 5.524, 0.0], [-9.567, 5.524, 0.0], [0.0, 0.0, 48.332]], "sites_fractional": [["Ga", 0.0122, 0.5033, 0.5809], ["Ga", 0.1665, 0.839, 0.5794], ["Ga", 0.9977, 0.9997, 0.5807], ["Ga", 0.1582, 0.3235, 0.5834], ["Ga", 0.3238, 0.6582, 0.5839], ["Ga", 0.3309, 0.1608, 0.5797], ["Ga", 0.4998, 0.4982, 0.5799], ["Ga", 0.6617, 0.8316, 0.573], ["Ga", 0.4953, 0.9921, 0.5794], ["Ga", 0.6679, 0.3325, 0.5781], ["Ga", 0.8313, 0.666, 0.581], ["Ga", 0.8241, 0.1688, 0.5828], ["N", 0.1707, 0.6751, 0.5667], ["N", 0.3351, 0.0005, 0.566], ["N", 0.1668, 0.1632, 0.567], ["N", 0.3279, 0.4933, 0.5697], ["N", 0.4931, 0.8259, 0.5657], ["N", 0.4979, 0.3312, 0.5673], ["N", 0.6643, 0.6649, 0.5662], ["N", 0.8285, 0.0026, 0.5679], ["N", 0.6599, 0.1618, 0.5664], ["N", 0.8397, 0.5017, 0.5686], ["N", 0.9945, 0.8318, 0.5674], ["N", 0.9947, 0.3274, 0.568], ["Ga", 0.168, 0.6682, 0.5269], ["Ga", 0.3337, 0.0002, 0.5262], ["Ga", 0.1671, 0.1669, 0.527], ["Ga", 0.3317, 0.4992, 0.5281], ["Ga", 0.497, 0.8322, 0.5258], ["Ga", 0.499, 0.3324, 0.5266], ["Ga", 0.6665, 0.6651, 0.5257], ["Ga", 0.8347, 0.0027, 0.5266], ["Ga", 0.6661, 0.1653, 0.5265], ["Ga", 0.8356, 0.5008, 0.5272], ["Ga", 0.9995, 0.8334, 0.527], ["Ga", 0.9994, 0.3322, 0.5276], ["N", 0.0, 0.5, 0.5135], ["N", 0.1667, 0.8333, 0.5135], ["N", 0.0, 0.0, 0.5135], ["N", 0.1667, 0.3333, 0.5135], ["N", 0.3333, 0.6667, 0.5135], ["N", 0.3333, 0.1667, 0.5135], ["N", 0.5, 0.5, 0.5135], ["N", 0.6667, 0.8333, 0.5135], ["N", 0.5, 0.0, 0.5135], ["N", 0.6667, 0.3333, 0.5135], ["N", 0.8333, 0.6667, 0.5135], ["N", 0.8333, 0.1667, 0.5135], ["Ga", 0.0, 0.5, 0.473], ["Ga", 0.1667, 0.8333, 0.473], ["Ga", 0.0, 0.0, 0.473], ["Ga", 0.1667, 0.3333, 0.473], ["Ga", 0.3333, 0.6667, 0.473], ["Ga", 0.3333, 0.1667, 0.473], ["Ga", 0.5, 0.5, 0.473], ["Ga", 0.6667, 0.8333, 0.473], ["Ga", 0.5, 0.0, 0.473], ["Ga", 0.6667, 0.3333, 0.473], ["Ga", 0.8333, 0.6667, 0.473], ["Ga", 0.8333, 0.1667, 0.473], ["N", 0.1667, 0.6667, 0.4598], ["N", 0.3333, 1.0, 0.4598], ["N", 0.1667, 0.1667, 0.4598], ["N", 0.3333, 0.5, 0.4598], ["N", 0.5, 0.8333, 0.4598], ["N", 0.5, 0.3333, 0.4598], ["N", 0.6667, 0.6667, 0.4598], ["N", 0.8333, 1.0, 0.4598], ["N", 0.6667, 0.1667, 0.4598], ["N", 0.8333, 0.5, 0.4598], ["N", 0.0, 0.8333, 0.4598], ["N", 1.0, 0.3333, 0.4598], ["Ga", 0.1667, 0.6667, 0.4193], ["Ga", 0.3333, 1.0, 0.4193], ["Ga", 0.1667, 0.1667, 0.4193], ["Ga", 0.3333, 0.5, 0.4193], ["Ga", 0.5, 0.8333, 0.4193], ["Ga", 0.5, 0.3333, 0.4193], ["Ga", 0.6667, 0.6667, 0.4193], ["Ga", 0.8333, 1.0, 0.4193], ["Ga", 0.6667, 0.1667, 0.4193], ["Ga", 0.8333, 0.5, 0.4193], ["Ga", 0.0, 0.8333, 0.4193], ["Ga", 1.0, 0.3333, 0.4193], ["N", 0.0, 0.5, 0.4061], ["N", 0.1667, 0.8333, 0.4061], ["N", 0.0, 0.0, 0.4061], ["N", 0.1667, 0.3333, 0.4061], ["N", 0.3333, 0.6667, 0.4061], ["N", 0.3333, 0.1667, 0.4061], ["N", 0.5, 0.5, 0.4061], ["N", 0.6667, 0.8333, 0.4061], ["N", 0.5, 0.0, 0.4061], ["N", 0.6667, 0.3333, 0.4061], ["N", 0.8333, 0.6667, 0.4061], ["N", 0.8333, 0.1667, 0.4061], ["Ga", 0.0, 0.5, 0.3656], ["Ga", 0.1667, 0.8333, 0.3656], ["Ga", 0.0, 0.0, 0.3656], ["Ga", 0.1667, 0.3333, 0.3656], ["Ga", 0.3333, 0.6667, 0.3656], ["Ga", 0.3333, 0.1667, 0.3656], ["Ga", 0.5, 0.5, 0.3656], ["Ga", 0.6667, 0.8333, 0.3656], ["Ga", 0.5, 0.0, 0.3656], ["Ga", 0.6667, 0.3333, 0.3656], ["Ga", 0.8333, 0.6667, 0.3656], ["Ga", 0.8333, 0.1667, 0.3656], ["N", 0.1667, 0.6667, 0.3523], ["N", 0.3333, 1.0, 0.3523], ["N", 0.1667, 0.1667, 0.3523], ["N", 0.3333, 0.5, 0.3523], ["N", 0.5, 0.8333, 0.3523], ["N", 0.5, 0.3333, 0.3523], ["N", 0.6667, 0.6667, 0.3523], ["N", 0.8333, 1.0, 0.3523], ["N", 0.6667, 0.1667, 0.3523], ["N", 0.8333, 0.5, 0.3523], ["N", 0.0, 0.8333, 0.3523], ["N", 1.0, 0.3333, 0.3523], ["H", 0.3333, 1.0, 0.3312], ["H", 0.1667, 0.1667, 0.3312], ["H", 0.3333, 0.5, 0.3312], ["H", 0.5, 0.8333, 0.3312], ["H", 0.6667, 0.6667, 0.3312], ["H", 0.6667, 0.1667, 0.3312], ["H", 0.8333, 0.5, 0.3312], ["H", 0.0, 0.8333, 0.3312], ["H", 1.0, 0.3333, 0.3312], ["Ga", 0.9998, 0.497, 0.0003], ["Ga", 0.1677, 0.8267, 0.0026], ["Ga", 0.9999, 0.9885, 0.9987], ["Ga", 0.1644, 0.323, 0.0002], ["Ga", 0.3312, 0.6562, 0.9988], ["Ga", 0.3302, 0.158, 0.0019], ["Ga", 0.4949, 0.4968, 0.0002], ["Ga", 0.6666, 0.8288, 0.0005], ["Ga", 0.4965, 0.9957, 0.0022], ["Ga", 0.6616, 0.3296, 0.9983], ["Ga", 0.8345, 0.6639, 0.0005], ["Ga", 0.8313, 0.1653, 0.0005], ["N", 0.1689, 0.6611, 0.0137], ["N", 0.3323, 0.9944, 0.0157], ["N", 0.1623, 0.1559, 0.0134], ["N", 0.3284, 0.4914, 0.0139], ["N", 0.4983, 0.8278, 0.0123], ["N", 0.4957, 0.3299, 0.0127], ["N", 0.6651, 0.6622, 0.0129], ["N", 0.8349, 0.9968, 0.0117], ["N", 0.6633, 0.1637, 0.0133], ["N", 0.8296, 0.494, 0.0125], ["N", 0.0016, 0.8277, 0.0144], ["N", 0.9994, 0.3292, 0.0134], ["Ga", 0.1673, 0.6657, 0.0539], ["Ga", 0.3332, 0.9995, 0.0551], ["Ga", 0.1658, 0.1652, 0.0538], ["Ga", 0.3325, 0.4988, 0.0538], ["Ga", 0.4993, 0.8321, 0.0535], ["Ga", 0.4999, 0.3332, 0.0535], ["Ga", 0.6666, 0.6659, 0.0537], ["Ga", 0.8344, 0.0001, 0.0532], ["Ga", 0.6665, 0.1671, 0.0538], ["Ga", 0.8328, 0.4989, 0.0533], ["Ga", 0.0004, 0.8333, 0.0542], ["Ga", 0.0004, 0.3331, 0.0537], ["N", 0.0, 0.5, 0.067], ["N", 0.1667, 0.8333, 0.067], ["N", 0.0, 0.0, 0.067], ["N", 0.1667, 0.3333, 0.067], ["N", 0.3333, 0.6667, 0.067], ["N", 0.3333, 0.1667, 0.067], ["N", 0.5, 0.5, 0.067], ["N", 0.6667, 0.8333, 0.067], ["N", 0.5, 0.0, 0.067], ["N", 0.6667, 0.3333, 0.067], ["N", 0.8333, 0.6667, 0.067], ["N", 0.8333, 0.1667, 0.067], ["Ga", 0.0, 0.5, 0.1075], ["Ga", 0.1667, 0.8333, 0.1075], ["Ga", 0.0, 0.0, 0.1075], ["Ga", 0.1667, 0.3333, 0.1075], ["Ga", 0.3333, 0.6667, 0.1075], ["Ga", 0.3333, 0.1667, 0.1075], ["Ga", 0.5, 0.5, 0.1075], ["Ga", 0.6667, 0.8333, 0.1075], ["Ga", 0.5, 0.0, 0.1075], ["Ga", 0.6667, 0.3333, 0.1075], ["Ga", 0.8333, 0.6667, 0.1075], ["Ga", 0.8333, 0.1667, 0.1075], ["N", 0.1667, 0.6667, 0.1207], ["N", 0.3333, 1.0, 0.1207], ["N", 0.1667, 0.1667, 0.1207], ["N", 0.3333, 0.5, 0.1207], ["N", 0.5, 0.8333, 0.1207], ["N", 0.5, 0.3333, 0.1207], ["N", 0.6667, 0.6667, 0.1207], ["N", 0.8333, 1.0, 0.1207], ["N", 0.6667, 0.1667, 0.1207], ["N", 0.8333, 0.5, 0.1207], ["N", 0.0, 0.8333, 0.1207], ["N", 1.0, 0.3333, 0.1207], ["Ga", 0.1667, 0.6667, 0.1612], ["Ga", 0.3333, 1.0, 0.1612], ["Ga", 0.1667, 0.1667, 0.1612], ["Ga", 0.3333, 0.5, 0.1612], ["Ga", 0.5, 0.8333, 0.1612], ["Ga", 0.5, 0.3333, 0.1612], ["Ga", 0.6667, 0.6667, 0.1612], ["Ga", 0.8333, 1.0, 0.1612], ["Ga", 0.6667, 0.1667, 0.1612], ["Ga", 0.8333, 0.5, 0.1612], ["Ga", 0.0, 0.8333, 0.1612], ["Ga", 1.0, 0.3333, 0.1612], ["N", 0.0, 0.5, 0.1745], ["N", 0.1667, 0.8333, 0.1745], ["N", 0.0, 0.0, 0.1745], ["N", 0.1667, 0.3333, 0.1745], ["N", 0.3333, 0.6667, 0.1745], ["N", 0.3333, 0.1667, 0.1745], ["N", 0.5, 0.5, 0.1745], ["N", 0.6667, 0.8333, 0.1745], ["N", 0.5, 0.0, 0.1745], ["N", 0.6667, 0.3333, 0.1745], ["N", 0.8333, 0.6667, 0.1745], ["N", 0.8333, 0.1667, 0.1745], ["Ga", 0.0, 0.5, 0.2149], ["Ga", 0.1667, 0.8333, 0.2149], ["Ga", 0.0, 0.0, 0.2149], ["Ga", 0.1667, 0.3333, 0.2149], ["Ga", 0.3333, 0.6667, 0.2149], ["Ga", 0.3333, 0.1667, 0.2149], ["Ga", 0.5, 0.5, 0.2149], ["Ga", 0.6667, 0.8333, 0.2149], ["Ga", 0.5, 0.0, 0.2149], ["Ga", 0.6667, 0.3333, 0.2149], ["Ga", 0.8333, 0.6667, 0.2149], ["Ga", 0.8333, 0.1667, 0.2149], ["N", 0.1667, 0.6667, 0.2282], ["N", 0.3333, 1.0, 0.2282], ["N", 0.1667, 0.1667, 0.2282], ["N", 0.3333, 0.5, 0.2282], ["N", 0.5, 0.8333, 0.2282], ["N", 0.5, 0.3333, 0.2282], ["N", 0.6667, 0.6667, 0.2282], ["N", 0.8333, 1.0, 0.2282], ["N", 0.6667, 0.1667, 0.2282], ["N", 0.8333, 0.5, 0.2282], ["N", 0.0, 0.8333, 0.2282], ["N", 1.0, 0.3333, 0.2282], ["H", 0.3333, 1.0, 0.2493], ["H", 0.1667, 0.1667, 0.2493], ["H", 0.3333, 0.5, 0.2493], ["H", 0.5, 0.8333, 0.2493], ["H", 0.6667, 0.6667, 0.2493], ["H", 0.6667, 0.1667, 0.2493], ["H", 0.8333, 0.5, 0.2493], ["H", 0.0, 0.8333, 0.2493], ["H", 1.0, 0.3333, 0.2493], ["O", 0.079, 0.4654, 0.9134], ["Sc", 0.6483, 0.1558, 0.9408], ["Sc", 0.939, 0.4791, 0.6876], ["O", 0.8668, 0.6927, 0.9635], ["O", 0.4076, 0.3945, 0.6625], ["O", 0.6704, 0.8261, 0.9613], ["O", 0.637, 0.9704, 0.9251], ["O", 0.943, 0.3408, 0.8431], ["O", 0.6094, 0.0005, 0.8453], ["O", 0.7897, 0.8654, 0.752], ["O", 0.028, 0.5076, 0.963], ["O", 0.6057, 0.6578, 0.7178], ["Sc", 0.7558, 0.7277, 0.6911], ["O", 0.8347, 0.6762, 0.7548], ["Sc", 0.497, 0.2947, 0.6424], ["O", 0.405, 0.9985, 0.8653], ["O", 0.9148, 0.1594, 0.7263], ["B", 0.7856, 0.7593, 0.7655], ["O", 0.3753, 0.8192, 0.8373], ["Sc", 0.1929, 0.4441, 0.7037], ["B", 0.3897, 0.4011, 0.8546], ["O", 0.4839, 0.9542, 0.6169], ["O", 0.5211, 0.8686, 0.769], ["Sc", 0.8501, 0.3644, 0.7535], ["O", 0.1347, 0.358, 0.8673], ["Sc", 0.2528, 0.5337, 0.8913], ["O", 0.1444, 0.2817, 0.963], ["B", 0.6215, 0.7332, 0.8021], ["B", 0.4775, 0.8428, 0.6301], ["B", 0.3426, 0.2998, 0.6837], ["O", 0.1345, 0.5273, 0.6104], ["Sc", 0.4173, 0.9251, 0.7376], ["B", 0.0832, 0.8953, 0.9026], ["O", 0.5183, 0.8454, 0.6569], ["O", 0.9928, 0.5056, 0.6489], ["B", 0.9574, 0.0648, 0.8977], ["Sc", 0.3439, 0.6371, 0.8221], ["O", 0.7951, 0.6641, 0.618], ["O", 0.9815, 0.4287, 0.7872], ["O", 0.1735, 0.5774, 0.8525], ["O", 0.0023, 0.1736, 0.7712], ["Sc", 0.4222, 0.5936, 0.6545], ["O", 0.2712, 0.9764, 0.6589], ["O", 0.6605, 0.3182, 0.6164], ["O", 0.8563, 0.6258, 0.7057], ["O", 0.2583, 0.7209, 0.9023], ["O", 0.4045, 0.5221, 0.8516], ["O", 0.6554, 0.3524, 0.7555], ["B", 0.4691, 0.9454, 0.849], ["O", 0.264, 0.3039, 0.7033], ["O", 0.6249, 0.1952, 0.6557], ["O", 0.1496, 0.4185, 0.8164], ["B", 0.3255, 0.9829, 0.9616], ["O", 0.7921, 0.0285, 0.8155], ["O", 0.4286, 0.711, 0.6175], ["Sc", 0.7416, 0.0143, 0.7515], ["B", 0.6753, 0.9465, 0.8288], ["O", 0.0818, 0.831, 0.8779], ["O", 0.9816, 0.017, 0.6173], ["Sc", 0.1183, 0.6574, 0.9327], ["O", 0.0996, 0.3773, 0.7413], ["O", 0.8079, 0.2961, 0.712], ["O", 0.2208, 0.8438, 0.9642], ["Sc", 0.598, 0.0214, 0.6809], ["O", 0.606, 0.7978, 0.8252], ["B", 0.4049, 0.563, 0.9474], ["O", 0.453, 0.1051, 0.7575], ["B", 0.695, 0.3344, 0.9049], ["O", 0.0064, 0.9462, 0.9604], ["O", 0.5431, 0.5003, 0.6178], ["O", 0.2992, 0.0934, 0.9647], ["O", 0.134, 0.2685, 0.6196], ["O", 0.7944, 0.2943, 0.9087], ["O", 0.3481, 0.2683, 0.9171], ["B", 0.8862, 0.6372, 0.7335], ["O", 0.2174, 0.7848, 0.7389], ["O", 0.3969, 0.6078, 0.6952], ["Sc", 0.3752, 0.1413, 0.8878], ["B", 0.4755, 0.7313, 0.7658], ["Sc", 0.1654, 0.1325, 0.9347], ["B", 0.0443, 0.1414, 0.6312], ["B", 0.1195, 0.665, 0.7286], ["O", 0.0096, 0.1813, 0.9162], ["O", 0.6475, 0.647, 0.6556], ["O", 0.7659, 0.1848, 0.7727], ["O", 0.7786, 0.1816, 0.6198], ["O", 0.398, 0.5471, 0.9197], ["O", 0.492, 0.6551, 0.7878], ["Sc", 0.0073, 0.327, 0.9443], ["B", 0.0186, 0.2394, 0.7468], ["O", 0.3884, 0.1979, 0.6806], ["O", 0.0149, 0.1354, 0.659], ["O", 0.8767, 0.0628, 0.8773], ["O", 0.9791, 0.59, 0.741], ["O", 0.8581, 0.9215, 0.6821], ["Sc", 0.9165, 0.2237, 0.8028], ["B", 0.1127, 0.5147, 0.6391], ["O", 0.4159, 0.6636, 0.7415], ["O", 0.0164, 0.7865, 0.9261], ["O", 0.2247, 0.0003, 0.9119], ["O", 0.6982, 0.4564, 0.9056], ["B", 0.653, 0.8968, 0.9427], ["B", 0.6946, 0.2263, 0.6305], ["B", 0.6691, 0.6089, 0.63], ["O", 0.627, 0.3149, 0.9607], ["O", 0.222, 0.6249, 0.7911], ["B", 0.4795, 0.645, 0.7181], ["O", 0.0099, 0.9798, 0.9046], ["O", 0.4124, 0.0092, 0.6979], ["O", 0.3858, 0.2862, 0.858], ["B", 0.3513, 0.0563, 0.6803], ["O", 0.3453, 0.6293, 0.9614], ["O", 0.4802, 0.5059, 0.9616], ["B", 0.887, 0.229, 0.7022], ["B", 0.1158, 0.4961, 0.796], ["Sc", 0.2167, 0.7787, 0.8667], ["O", 0.5574, 0.2142, 0.9087], ["Sc", 0.5347, 0.3924, 0.9324], ["B", 0.5553, 0.2281, 0.7565], ["O", 0.3394, 0.1332, 0.6197], ["O", 0.1281, 0.6001, 0.7054], ["O", 0.7342, 0.7304, 0.7929], ["O", 0.6034, 0.9722, 0.7201], ["O", 0.464, 0.0114, 0.9631], ["B", 0.9607, 0.8101, 0.9502], ["B", 0.0951, 0.4209, 0.8449], ["B", 0.8974, 0.051, 0.6738], ["Sc", 0.93, 0.2631, 0.8809], ["O", 0.2175, 0.5202, 0.6553], ["B", 0.2602, 0.9939, 0.631], ["O", 0.0044, 0.336, 0.6883], ["O", 0.8127, 0.1098, 0.6819], ["O", 0.8182, 0.1885, 0.9629], ["O", 0.1776, 0.8812, 0.6161]]}, "structure_after_r2scan": {"lattice_angstrom": [[9.567, 5.524, 0.0], [-9.567, 5.524, 0.0], [0.0, 0.0, 48.332]], "sites_fractional": [["Ga", 0.0146, 0.506, 0.5812], ["Ga", 0.1697, 0.8415, 0.58], ["Ga", 0.0025, 0.0046, 0.5818], ["Ga", 0.1662, 0.3289, 0.582], ["Ga", 0.3288, 0.6627, 0.5841], ["Ga", 0.3339, 0.1628, 0.5801], ["Ga", 0.5037, 0.5002, 0.5805], ["Ga", 0.6633, 0.8325, 0.574], ["Ga", 0.4981, 0.9936, 0.5798], ["Ga", 0.6705, 0.3336, 0.579], ["Ga", 0.8339, 0.6691, 0.5813], ["Ga", 0.828, 0.1708, 0.583], ["N", 0.1737, 0.6777, 0.5667], ["N", 0.3381, 0.0025, 0.566], ["N", 0.1703, 0.1654, 0.5667], ["N", 0.3339, 0.4988, 0.5693], ["N", 0.496, 0.8285, 0.5656], ["N", 0.5011, 0.3328, 0.5676], ["N", 0.6666, 0.6665, 0.5662], ["N", 0.8317, 0.0037, 0.5686], ["N", 0.6632, 0.1636, 0.5667], ["N", 0.8414, 0.5038, 0.5689], ["N", 0.9978, 0.8358, 0.5679], ["N", 0.9992, 0.3306, 0.5681], ["Ga", 0.1685, 0.6688, 0.527], ["Ga", 0.3341, 0.0004, 0.5265], ["Ga", 0.1675, 0.1668, 0.527], ["Ga", 0.3329, 0.5003, 0.5281], ["Ga", 0.4975, 0.8325, 0.526], ["Ga", 0.4994, 0.3325, 0.527], ["Ga", 0.6666, 0.6654, 0.526], ["Ga", 0.835, 0.0027, 0.5271], ["Ga", 0.6662, 0.1655, 0.5269], ["Ga", 0.8357, 0.5011, 0.5275], ["Ga", 1.0, 0.8341, 0.5274], ["Ga", 0.9998, 0.3326, 0.5277], ["N", 0.0, 0.5, 0.5135], ["N", 0.1667, 0.8333, 0.5135], ["N", 0.0, 0.0, 0.5135], ["N", 0.1667, 0.3333, 0.5135], ["N", 0.3333, 0.6667, 0.5135], ["N", 0.3333, 0.1667, 0.5135], ["N", 0.5, 0.5, 0.5135], ["N", 0.6667, 0.8333, 0.5135], ["N", 0.5, 0.0, 0.5135], ["N", 0.6667, 0.3333, 0.5135], ["N", 0.8333, 0.6667, 0.5135], ["N", 0.8333, 0.1667, 0.5135], ["Ga", 0.0, 0.5, 0.473], ["Ga", 0.1667, 0.8333, 0.473], ["Ga", 0.0, 0.0, 0.473], ["Ga", 0.1667, 0.3333, 0.473], ["Ga", 0.3333, 0.6667, 0.473], ["Ga", 0.3333, 0.1667, 0.473], ["Ga", 0.5, 0.5, 0.473], ["Ga", 0.6667, 0.8333, 0.473], ["Ga", 0.5, 0.0, 0.473], ["Ga", 0.6667, 0.3333, 0.473], ["Ga", 0.8333, 0.6667, 0.473], ["Ga", 0.8333, 0.1667, 0.473], ["N", 0.1667, 0.6667, 0.4598], ["N", 0.3333, 1.0, 0.4598], ["N", 0.1667, 0.1667, 0.4598], ["N", 0.3333, 0.5, 0.4598], ["N", 0.5, 0.8333, 0.4598], ["N", 0.5, 0.3333, 0.4598], ["N", 0.6667, 0.6667, 0.4598], ["N", 0.8333, 1.0, 0.4598], ["N", 0.6667, 0.1667, 0.4598], ["N", 0.8333, 0.5, 0.4598], ["N", 0.0, 0.8333, 0.4598], ["N", 1.0, 0.3333, 0.4598], ["Ga", 0.1667, 0.6667, 0.4193], ["Ga", 0.3333, 1.0, 0.4193], ["Ga", 0.1667, 0.1667, 0.4193], ["Ga", 0.3333, 0.5, 0.4193], ["Ga", 0.5, 0.8333, 0.4193], ["Ga", 0.5, 0.3333, 0.4193], ["Ga", 0.6667, 0.6667, 0.4193], ["Ga", 0.8333, 1.0, 0.4193], ["Ga", 0.6667, 0.1667, 0.4193], ["Ga", 0.8333, 0.5, 0.4193], ["Ga", 0.0, 0.8333, 0.4193], ["Ga", 1.0, 0.3333, 0.4193], ["N", 0.0, 0.5, 0.4061], ["N", 0.1667, 0.8333, 0.4061], ["N", 0.0, 0.0, 0.4061], ["N", 0.1667, 0.3333, 0.4061], ["N", 0.3333, 0.6667, 0.4061], ["N", 0.3333, 0.1667, 0.4061], ["N", 0.5, 0.5, 0.4061], ["N", 0.6667, 0.8333, 0.4061], ["N", 0.5, 0.0, 0.4061], ["N", 0.6667, 0.3333, 0.4061], ["N", 0.8333, 0.6667, 0.4061], ["N", 0.8333, 0.1667, 0.4061], ["Ga", 0.0, 0.5, 0.3656], ["Ga", 0.1667, 0.8333, 0.3656], ["Ga", 0.0, 0.0, 0.3656], ["Ga", 0.1667, 0.3333, 0.3656], ["Ga", 0.3333, 0.6667, 0.3656], ["Ga", 0.3333, 0.1667, 0.3656], ["Ga", 0.5, 0.5, 0.3656], ["Ga", 0.6667, 0.8333, 0.3656], ["Ga", 0.5, 0.0, 0.3656], ["Ga", 0.6667, 0.3333, 0.3656], ["Ga", 0.8333, 0.6667, 0.3656], ["Ga", 0.8333, 0.1667, 0.3656], ["N", 0.1667, 0.6667, 0.3523], ["N", 0.3333, 1.0, 0.3523], ["N", 0.1667, 0.1667, 0.3523], ["N", 0.3333, 0.5, 0.3523], ["N", 0.5, 0.8333, 0.3523], ["N", 0.5, 0.3333, 0.3523], ["N", 0.6667, 0.6667, 0.3523], ["N", 0.8333, 1.0, 0.3523], ["N", 0.6667, 0.1667, 0.3523], ["N", 0.8333, 0.5, 0.3523], ["N", 0.0, 0.8333, 0.3523], ["N", 1.0, 0.3333, 0.3523], ["H", 0.3333, 1.0, 0.3312], ["H", 0.1667, 0.1667, 0.3312], ["H", 0.3333, 0.5, 0.3312], ["H", 0.5, 0.8333, 0.3312], ["H", 0.6667, 0.6667, 0.3312], ["H", 0.6667, 0.1667, 0.3312], ["H", 0.8333, 0.5, 0.3312], ["H", 0.0, 0.8333, 0.3312], ["H", 1.0, 0.3333, 0.3312], ["Ga", 0.0001, 0.5012, 0.0001], ["Ga", 0.1681, 0.83, 0.0022], ["Ga", 0.9995, 0.9924, 0.9987], ["Ga", 0.1637, 0.3267, 0.0001], ["Ga", 0.3313, 0.6596, 0.999], ["Ga", 0.3298, 0.1615, 0.0016], ["Ga", 0.4946, 0.5004, 0.0], ["Ga", 0.6664, 0.8324, 0.0003], ["Ga", 0.4964, 0.999, 0.0018], ["Ga", 0.6614, 0.3331, 0.9981], ["Ga", 0.8351, 0.6679, 0.0002], ["Ga", 0.8312, 0.1691, 0.9998], ["N", 0.1693, 0.6649, 0.0136], ["N", 0.3324, 0.9978, 0.0155], ["N", 0.1623, 0.1593, 0.0133], ["N", 0.3284, 0.4945, 0.0139], ["N", 0.4986, 0.8313, 0.0123], ["N", 0.4954, 0.3332, 0.0126], ["N", 0.6655, 0.6658, 0.0127], ["N", 0.8346, 0.0003, 0.0117], ["N", 0.6631, 0.1667, 0.0131], ["N", 0.8299, 0.4978, 0.0124], ["N", 0.0023, 0.8314, 0.0143], ["N", 0.9988, 0.3327, 0.0133], ["Ga", 0.1673, 0.6662, 0.0538], ["Ga", 0.3332, 0.9998, 0.0549], ["Ga", 0.1657, 0.1656, 0.0536], ["Ga", 0.3324, 0.4991, 0.0538], ["Ga", 0.4993, 0.8327, 0.0534], ["Ga", 0.4997, 0.3336, 0.0533], ["Ga", 0.6666, 0.6663, 0.0535], ["Ga", 0.8343, 0.0006, 0.053], ["Ga", 0.6665, 0.1674, 0.0535], ["Ga", 0.8328, 0.4994, 0.0531], ["Ga", 0.0005, 0.8336, 0.0541], ["Ga", 0.0002, 0.3335, 0.0535], ["N", 0.0, 0.5, 0.067], ["N", 0.1667, 0.8333, 0.067], ["N", 0.0, 0.0, 0.067], ["N", 0.1667, 0.3333, 0.067], ["N", 0.3333, 0.6667, 0.067], ["N", 0.3333, 0.1667, 0.067], ["N", 0.5, 0.5, 0.067], ["N", 0.6667, 0.8333, 0.067], ["N", 0.5, 0.0, 0.067], ["N", 0.6667, 0.3333, 0.067], ["N", 0.8333, 0.6667, 0.067], ["N", 0.8333, 0.1667, 0.067], ["Ga", 0.0, 0.5, 0.1075], ["Ga", 0.1667, 0.8333, 0.1075], ["Ga", 0.0, 0.0, 0.1075], ["Ga", 0.1667, 0.3333, 0.1075], ["Ga", 0.3333, 0.6667, 0.1075], ["Ga", 0.3333, 0.1667, 0.1075], ["Ga", 0.5, 0.5, 0.1075], ["Ga", 0.6667, 0.8333, 0.1075], ["Ga", 0.5, 0.0, 0.1075], ["Ga", 0.6667, 0.3333, 0.1075], ["Ga", 0.8333, 0.6667, 0.1075], ["Ga", 0.8333, 0.1667, 0.1075], ["N", 0.1667, 0.6667, 0.1207], ["N", 0.3333, 1.0, 0.1207], ["N", 0.1667, 0.1667, 0.1207], ["N", 0.3333, 0.5, 0.1207], ["N", 0.5, 0.8333, 0.1207], ["N", 0.5, 0.3333, 0.1207], ["N", 0.6667, 0.6667, 0.1207], ["N", 0.8333, 1.0, 0.1207], ["N", 0.6667, 0.1667, 0.1207], ["N", 0.8333, 0.5, 0.1207], ["N", 0.0, 0.8333, 0.1207], ["N", 1.0, 0.3333, 0.1207], ["Ga", 0.1667, 0.6667, 0.1612], ["Ga", 0.3333, 1.0, 0.1612], ["Ga", 0.1667, 0.1667, 0.1612], ["Ga", 0.3333, 0.5, 0.1612], ["Ga", 0.5, 0.8333, 0.1612], ["Ga", 0.5, 0.3333, 0.1612], ["Ga", 0.6667, 0.6667, 0.1612], ["Ga", 0.8333, 1.0, 0.1612], ["Ga", 0.6667, 0.1667, 0.1612], ["Ga", 0.8333, 0.5, 0.1612], ["Ga", 0.0, 0.8333, 0.1612], ["Ga", 1.0, 0.3333, 0.1612], ["N", 0.0, 0.5, 0.1745], ["N", 0.1667, 0.8333, 0.1745], ["N", 0.0, 0.0, 0.1745], ["N", 0.1667, 0.3333, 0.1745], ["N", 0.3333, 0.6667, 0.1745], ["N", 0.3333, 0.1667, 0.1745], ["N", 0.5, 0.5, 0.1745], ["N", 0.6667, 0.8333, 0.1745], ["N", 0.5, 0.0, 0.1745], ["N", 0.6667, 0.3333, 0.1745], ["N", 0.8333, 0.6667, 0.1745], ["N", 0.8333, 0.1667, 0.1745], ["Ga", 0.0, 0.5, 0.2149], ["Ga", 0.1667, 0.8333, 0.2149], ["Ga", 0.0, 0.0, 0.2149], ["Ga", 0.1667, 0.3333, 0.2149], ["Ga", 0.3333, 0.6667, 0.2149], ["Ga", 0.3333, 0.1667, 0.2149], ["Ga", 0.5, 0.5, 0.2149], ["Ga", 0.6667, 0.8333, 0.2149], ["Ga", 0.5, 0.0, 0.2149], ["Ga", 0.6667, 0.3333, 0.2149], ["Ga", 0.8333, 0.6667, 0.2149], ["Ga", 0.8333, 0.1667, 0.2149], ["N", 0.1667, 0.6667, 0.2282], ["N", 0.3333, 1.0, 0.2282], ["N", 0.1667, 0.1667, 0.2282], ["N", 0.3333, 0.5, 0.2282], ["N", 0.5, 0.8333, 0.2282], ["N", 0.5, 0.3333, 0.2282], ["N", 0.6667, 0.6667, 0.2282], ["N", 0.8333, 1.0, 0.2282], ["N", 0.6667, 0.1667, 0.2282], ["N", 0.8333, 0.5, 0.2282], ["N", 0.0, 0.8333, 0.2282], ["N", 1.0, 0.3333, 0.2282], ["H", 0.3333, 1.0, 0.2493], ["H", 0.1667, 0.1667, 0.2493], ["H", 0.3333, 0.5, 0.2493], ["H", 0.5, 0.8333, 0.2493], ["H", 0.6667, 0.6667, 0.2493], ["H", 0.6667, 0.1667, 0.2493], ["H", 0.8333, 0.5, 0.2493], ["H", 0.0, 0.8333, 0.2493], ["H", 1.0, 0.3333, 0.2493], ["O", 0.0784, 0.4783, 0.9126], ["Sc", 0.6469, 0.1633, 0.94], ["Sc", 0.0478, 0.5248, 0.6904], ["O", 0.8679, 0.7002, 0.9633], ["O", 0.4114, 0.399, 0.6633], ["O", 0.668, 0.8333, 0.9611], ["O", 0.6357, 0.9771, 0.9247], ["O", 0.9518, 0.3793, 0.844], ["O", 0.6069, 0.0285, 0.8487], ["O", 0.8007, 0.9063, 0.7574], ["O", 0.0274, 0.5163, 0.9629], ["O", 0.6483, 0.7858, 0.7106], ["Sc", 0.7837, 0.8018, 0.6841], ["O", 0.884, 0.743, 0.7603], ["Sc", 0.5051, 0.3012, 0.6428], ["O", 0.3954, 0.0174, 0.8665], ["O", 0.9432, 0.2002, 0.7338], ["B", 0.8171, 0.8117, 0.7706], ["O", 0.3773, 0.8484, 0.8368], ["Sc", 0.2596, 0.4641, 0.7225], ["B", 0.396, 0.4306, 0.8557], ["O", 0.4874, 0.9545, 0.617], ["O", 0.5249, 0.8874, 0.7666], ["Sc", 0.8648, 0.4331, 0.7533], ["O", 0.1439, 0.3859, 0.8665], ["Sc", 0.2591, 0.5592, 0.8913], ["O", 0.1408, 0.289, 0.963], ["B", 0.6448, 0.774, 0.8056], ["B", 0.4815, 0.8445, 0.6309], ["B", 0.3709, 0.3145, 0.6865], ["O", 0.1326, 0.5376, 0.6112], ["Sc", 0.4462, 0.9826, 0.7384], ["B", 0.0721, 0.9076, 0.9014], ["O", 0.5157, 0.8441, 0.6578], ["O", 0.9935, 0.5211, 0.6509], ["B", 0.9565, 0.082, 0.8962], ["Sc", 0.3598, 0.6695, 0.8222], ["O", 0.8001, 0.6819, 0.6179], ["O", 0.006, 0.4756, 0.785], ["O", 0.1828, 0.607, 0.8529], ["O", 0.9739, 0.1816, 0.7801], ["Sc", 0.4203, 0.6014, 0.6563], ["O", 0.2858, 0.9853, 0.6588], ["O", 0.6662, 0.3177, 0.6171], ["O", 0.9054, 0.7693, 0.7096], ["O", 0.2536, 0.7398, 0.9029], ["O", 0.4137, 0.5528, 0.8527], ["O", 0.6685, 0.4165, 0.7505], ["B", 0.4658, 0.9702, 0.8504], ["O", 0.3226, 0.3275, 0.7102], ["O", 0.634, 0.1889, 0.6561], ["O", 0.1604, 0.4533, 0.8167], ["B", 0.3245, 0.989, 0.9615], ["O", 0.7527, 0.0642, 0.8101], ["O", 0.4371, 0.7131, 0.6173], ["Sc", 0.7584, 0.06, 0.7585], ["B", 0.666, 0.9797, 0.8291], ["O", 0.0708, 0.8414, 0.877], ["O", 0.0035, 0.0452, 0.6181], ["Sc", 0.111, 0.669, 0.9322], ["O", 0.1629, 0.368, 0.7561], ["O", 0.8906, 0.3764, 0.7157], ["O", 0.2183, 0.8499, 0.9637], ["Sc", 0.6372, 0.0321, 0.6832], ["O", 0.6198, 0.8349, 0.8285], ["B", 0.4053, 0.5721, 0.9474], ["O", 0.4737, 0.1662, 0.7543], ["B", 0.6957, 0.3461, 0.9051], ["O", 0.0033, 0.9549, 0.9604], ["O", 0.5543, 0.5012, 0.6179], ["O", 0.2984, 0.099, 0.9644], ["O", 0.1704, 0.2946, 0.6186], ["O", 0.7939, 0.3041, 0.909], ["O", 0.348, 0.2814, 0.9188], ["B", 0.9315, 0.7335, 0.7344], ["O", 0.2435, 0.8463, 0.7413], ["O", 0.4228, 0.6107, 0.6971], ["Sc", 0.3721, 0.1635, 0.8881], ["B", 0.4995, 0.7558, 0.766], ["Sc", 0.1591, 0.1418, 0.9345], ["B", 0.0705, 0.1732, 0.6306], ["B", 0.1571, 0.7164, 0.7334], ["O", 0.0137, 0.1978, 0.9151], ["O", 0.6507, 0.6595, 0.6552], ["O", 0.773, 0.2521, 0.7725], ["O", 0.7916, 0.1881, 0.62], ["O", 0.4005, 0.562, 0.9197], ["O", 0.5193, 0.6943, 0.7906], ["Sc", 0.0072, 0.3386, 0.9439], ["B", 0.037, 0.2535, 0.7566], ["O", 0.4091, 0.2069, 0.6806], ["O", 0.0345, 0.1836, 0.6576], ["O", 0.8858, 0.0925, 0.875], ["O", 0.0053, 0.6567, 0.7346], ["O", 0.8095, 0.9783, 0.6677], ["Sc", 0.8992, 0.2721, 0.8047], ["B", 0.1145, 0.541, 0.6396], ["O", 0.4583, 0.6688, 0.7431], ["O", 0.0127, 0.7994, 0.9254], ["O", 0.2135, 0.0175, 0.9102], ["O", 0.7022, 0.4696, 0.9061], ["B", 0.6509, 0.9028, 0.9422], ["B", 0.7032, 0.2272, 0.6314], ["B", 0.6735, 0.618, 0.6301], ["O", 0.6269, 0.3216, 0.9607], ["O", 0.2518, 0.6522, 0.7888], ["B", 0.5162, 0.6952, 0.7163], ["O", 0.9917, 0.9846, 0.904], ["O", 0.435, 0.0159, 0.6964], ["O", 0.3902, 0.3152, 0.8596], ["B", 0.374, 0.065, 0.6796], ["O", 0.3444, 0.6357, 0.9617], ["O", 0.4805, 0.514, 0.9615], ["B", 0.946, 0.2815, 0.7095], ["B", 0.1385, 0.5286, 0.7945], ["Sc", 0.2146, 0.8014, 0.8665], ["O", 0.5573, 0.2278, 0.9087], ["Sc", 0.538, 0.4042, 0.9326], ["B", 0.5719, 0.2907, 0.7527], ["O", 0.3494, 0.1394, 0.6195], ["O", 0.1925, 0.6275, 0.7208], ["O", 0.7622, 0.7759, 0.798], ["O", 0.6426, 0.0412, 0.7238], ["O", 0.4631, 0.017, 0.9631], ["B", 0.9584, 0.8198, 0.9499], ["B", 0.1059, 0.4547, 0.8447], ["B", 0.9081, 0.116, 0.6701], ["Sc", 0.9427, 0.2933, 0.881], ["O", 0.2228, 0.5682, 0.6574], ["B", 0.2708, 0.001, 0.6312], ["O", 0.0863, 0.371, 0.6995], ["O", 0.8607, 0.1854, 0.687], ["O", 0.8178, 0.1967, 0.9625], ["O", 0.1828, 0.8888, 0.6164]]}, "definitions": "The barrier for holes is the channel's valence edge less the insulator's, and that for electrons is the insulator's conduction edge less the channel's. By our own rule, the glass's valence edge passes over one filled level for every 20 anions, which in oxides usually puts it 0.2 to 0.7 eV under the highest, and with nitrogen can put it further. Its conduction edge passes over up to as many empty levels that are spread over fewer than ten atoms.", "run_times": ["r²SCAN and HSE06 on the channel's crystal (4 atoms): 11 s on 16 vCPUs (Intel Xeon).", "melt, quench and vibrations of the glass with PET-MAD, 6 runs (120 atoms): 2,357 to 3,299 s each on 4 vCPUs (AMD EPYC).", "r²SCAN relaxation of the glass in the DFT code, 6 runs (120 atoms): 150 to 556 s each on 16 vCPUs (AMD EPYC).", "levels of the glass in the DFT code, once with HSE06 and twice with dielectric-dependent PBE0, 6 runs (120 atoms): 279 to 596 s each on 16 vCPUs (AMD EPYC, Intel Xeon).", "melt and quench of the insulator on the channel with PET-MAD, 10 runs (302 atoms): 1,391 to 3,081 s each on 16 vCPUs (AMD EPYC, Intel Xeon).", "r²SCAN relaxation of the stack in the DFT code, 10 runs (392 atoms): 294 to 1,045 s each on 16 vCPUs (AMD EPYC, Intel Xeon)."]}